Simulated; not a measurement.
{"series": "The ions of Ru(CO)₅₋ₙ(PF3)ₙ, in the gas", "what_changes": "the number of CO ligands that PF3 replaces, n", "about": "These values are gathered from the members' own records, and the series may have further members that aren't given here. A pair of members is compared in the methods that have both. The methods disagree on it if two put it in opposite orders, each by more than any stated margin, and it's otherwise too close to tell if one is within that margin. Signs are counted likewise. A percentage is null where the mean size is within the margin. Agreement between methods doesn't show that they're right.", "quantities": [{"quantity": "the vertical ionisation energy, in eV", "methods_and_checks": ["Single points in PySCF, in a triple-zeta basis with diffuse functions (quadruple zeta for CCSD(T)), on ωB97X-D3(BJ) structures, with a shared spin–orbit shift and, unless the value is vertical, zero-point energy. A member may never have been made. The check that follows covers only the members that are marked as within it. On 24 measured vertical ionisation energies of transition metals' compounds (d⁰ and d¹⁰ halides and oxides, metallocenes and two carbonyls), ωB97M-V is off by a mean of 0.22 eV (2.3%), which passes the limit of 5% that was set beforehand, as do its trends."], "members": [{"member": "Ru(CO)5", "ωB97M-V": 8.44, "PBE0-D3(BJ)": 8.6, "r²SCAN-D4": 8.68, "B2GP-PLYP-D3(BJ)": 8.81}, {"member": "Ru(CO)4(PF3)", "ωB97M-V": 8.44, "PBE0-D3(BJ)": 8.54, "r²SCAN-D4": 8.55, "B2GP-PLYP-D3(BJ)": 8.74}, {"member": "Ru(PF3)5", "ωB97M-V": 9.09, "PBE0-D3(BJ)": 9.02, "r²SCAN-D4": 8.86, "B2GP-PLYP-D3(BJ)": 9.38}], "agreement": {"margin": 0.05, "all methods": {"on_each_member's_sign": {"agree": 3, "disagree": 0}, "on_each_pair's_order": {"agree": 2, "disagree": 0, "too_close_to_tell": 1}}, "PBE0-D3(BJ) against ωB97M-V": {"on_each_member's_sign": {"agree": 3, "disagree": 0}, "on_each_pair's_order": {"agree": 2, "disagree": 0, "too_close_to_tell": 1}, "mean_difference": 0.0633, "mean_absolute_difference_as_percent_of_the_mean_size": 1.3, "mean_absolute_difference_in_changes_between_members_as_percent_of_their_mean_size": 35.4}, "r²SCAN-D4 against ωB97M-V": {"on_each_member's_sign": {"agree": 3, "disagree": 0}, "on_each_pair's_order": {"agree": 2, "disagree": 0, "too_close_to_tell": 1}, "mean_difference": 0.04, "mean_absolute_difference_as_percent_of_the_mean_size": 2.2, "mean_absolute_difference_in_changes_between_members_as_percent_of_their_mean_size": 72.3}, "B2GP-PLYP-D3(BJ) against ωB97M-V": {"on_each_member's_sign": {"agree": 3, "disagree": 0}, "on_each_pair's_order": {"agree": 2, "disagree": 0, "too_close_to_tell": 1}, "mean_difference": 0.32, "mean_absolute_difference_as_percent_of_the_mean_size": 3.7, "mean_absolute_difference_in_changes_between_members_as_percent_of_their_mean_size": 12.3}}}, {"quantity": "the adiabatic ionisation energy, in eV", "methods_and_checks": ["Single points in PySCF, in a triple-zeta basis with diffuse functions (quadruple zeta for CCSD(T)), on ωB97X-D3(BJ) structures, with a shared spin–orbit shift and, unless the value is vertical, zero-point energy. A member may never have been made. Each ion has the lowest form that any start reached. Other isomers weren't searched for, and may lie lower. The check that follows covers only the members that are marked as within it. On 23 measured adiabatic ionisation energies of transition metals' compounds (small oxides, carbonyls, Cp compounds and three monofluorides), ωB97M-V is off by a mean of 0.22 eV (2.9%), which passes the limit of 5% that was set beforehand, as do its trends."], "members": [{"member": "Ru(CO)5", "ωB97M-V": 7.39, "PBE0-D3(BJ)": 7.63, "r²SCAN-D4": 7.79, "B2GP-PLYP-D3(BJ)": 7.87}, {"member": "Ru(CO)4(PF3)", "ωB97M-V": 7.45, "PBE0-D3(BJ)": 7.59, "r²SCAN-D4": 7.69, "B2GP-PLYP-D3(BJ)": 7.84}, {"member": "Ru(PF3)5", "ωB97M-V": 7.77, "PBE0-D3(BJ)": 7.72, "r²SCAN-D4": 7.65, "B2GP-PLYP-D3(BJ)": 8.01}], "agreement": {"margin": 0.05, "all methods": {"on_each_member's_sign": {"agree": 3, "disagree": 0}, "on_each_pair's_order": {"agree": 0, "disagree": 2, "too_close_to_tell": 1}}, "PBE0-D3(BJ) against ωB97M-V": {"on_each_member's_sign": {"agree": 3, "disagree": 0}, "on_each_pair's_order": {"agree": 2, "disagree": 0, "too_close_to_tell": 1}, "mean_difference": 0.11, "mean_absolute_difference_as_percent_of_the_mean_size": 1.9, "mean_absolute_difference_in_changes_between_members_as_percent_of_their_mean_size": 76.3}, "r²SCAN-D4 against ωB97M-V": {"on_each_member's_sign": {"agree": 3, "disagree": 0}, "on_each_pair's_order": {"agree": 0, "disagree": 2, "too_close_to_tell": 1}, "mean_difference": 0.173, "mean_absolute_difference_as_percent_of_the_mean_size": 3.4, "mean_absolute_difference_in_changes_between_members_as_percent_of_their_mean_size": 136.8}, "B2GP-PLYP-D3(BJ) against ωB97M-V": {"on_each_member's_sign": {"agree": 3, "disagree": 0}, "on_each_pair's_order": {"agree": 2, "disagree": 0, "too_close_to_tell": 1}, "mean_difference": 0.37, "mean_absolute_difference_as_percent_of_the_mean_size": 4.9, "mean_absolute_difference_in_changes_between_members_as_percent_of_their_mean_size": 63.2}}}, {"quantity": "the adiabatic electron affinity, in eV", "methods_and_checks": ["Single points in PySCF, in a triple-zeta basis with diffuse functions (quadruple zeta for CCSD(T)), on ωB97X-D3(BJ) structures, with a shared spin–orbit shift and, unless the value is vertical, zero-point energy. A member may never have been made. Each ion has the lowest form that any start reached. Other isomers weren't searched for, and may lie lower. The check that follows covers only the members that are marked as within it. On 36 measured adiabatic electron affinities of transition metals' compounds (mostly oxides and carbonyls, with only two halides), ωB97M-V is off by a mean of 0.20 eV (9.8%), which passes the limit of 12% that was set beforehand, as do its trends."], "members": [{"member": "Ru(CO)5", "ωB97M-V": 0.56, "PBE0-D3(BJ)": 0.81, "r²SCAN-D4": 1.01, "B2GP-PLYP-D3(BJ)": 0.73}, {"member": "Ru(CO)4(PF3)", "ωB97M-V": 0.72, "PBE0-D3(BJ)": 0.93, "r²SCAN-D4": 1.09, "B2GP-PLYP-D3(BJ)": 0.85}, {"member": "Ru(PF3)5", "ωB97M-V": 1.29, "PBE0-D3(BJ)": 1.36, "r²SCAN-D4": 1.46, "B2GP-PLYP-D3(BJ)": 1.34}], "agreement": {"margin": 0.05, "all methods": {"on_each_member's_sign": {"agree": 3, "disagree": 0}, "on_each_pair's_order": {"agree": 3, "disagree": 0}}, "PBE0-D3(BJ) against ωB97M-V": {"on_each_member's_sign": {"agree": 3, "disagree": 0}, "on_each_pair's_order": {"agree": 3, "disagree": 0}, "mean_difference": 0.177, "mean_absolute_difference_as_percent_of_the_mean_size": 20.6, "mean_absolute_difference_in_changes_between_members_as_percent_of_their_mean_size": 24.7}, "r²SCAN-D4 against ωB97M-V": {"on_each_member's_sign": {"agree": 3, "disagree": 0}, "on_each_pair's_order": {"agree": 3, "disagree": 0}, "mean_difference": 0.33, "mean_absolute_difference_as_percent_of_the_mean_size": 38.5, "mean_absolute_difference_in_changes_between_members_as_percent_of_their_mean_size": 38.4}, "B2GP-PLYP-D3(BJ) against ωB97M-V": {"on_each_member's_sign": {"agree": 3, "disagree": 0}, "on_each_pair's_order": {"agree": 3, "disagree": 0}, "mean_difference": 0.117, "mean_absolute_difference_as_percent_of_the_mean_size": 13.6, "mean_absolute_difference_in_changes_between_members_as_percent_of_their_mean_size": 16.4}}}, {"quantity": "the peak of the total cross section for ionisation by electrons, in Å²", "methods_and_checks": ["The binary-encounter-Bethe (BEB) model, on PySCF's Hartree–Fock orbitals with its threshold moved to DFT's ionisation energy, or on G₀W₀'s levels from ωB97X-D3(BJ). Both have core potentials beyond Ne. On 1 measured peak cross section of a transition metal's compound, BEB on Hartree–Fock's levels is off by 0.30 Å² (2.0%), but that is too few to judge."], "members": [{"member": "Ru(CO)5", "BEB on Hartree–Fock's levels": 17.3, "BEB on G₀W₀'s levels": 20.3}, {"member": "Ru(CO)4(PF3)", "BEB on Hartree–Fock's levels": 19.1, "BEB on G₀W₀'s levels": 23.0}, {"member": "Ru(PF3)5", "BEB on Hartree–Fock's levels": 28.0, "BEB on G₀W₀'s levels": 34.2}], "agreement": {"BEB on G₀W₀'s levels against BEB on Hartree–Fock's levels": {"on_each_member's_sign": {"agree": 3, "disagree": 0}, "on_each_pair's_order": {"agree": 3, "disagree": 0}, "mean_difference": 4.37, "mean_absolute_difference_as_percent_of_the_mean_size": 20.3, "mean_absolute_difference_in_changes_between_members_as_percent_of_their_mean_size": 29.9}}}, {"quantity": "the mean static electronic polarisability, in Å³", "methods_and_checks": ["ωB97M-V without its VV10 term, in PySCF, with all electrons in x2c-TZVPPall and diffuse functions. The polarisability is the electronic part alone, from the dipole in small static fields. The check that follows covers only the members that are marked as within it. On 16 measured polarisabilities (of hydrides, halides, three metallocenes and OsO4), ωB97M-V is off by a mean of 0.31 Å³ (3.6%), which passes the limit of 6% that was set beforehand, as do its trends."], "members": [{"member": "Ru(CO)5", "ωB97M-V": 16.6}, {"member": "Ru(CO)4(PF3)", "ωB97M-V": 17.8}, {"member": "Ru(PF3)5", "ωB97M-V": 22.3}]}]}